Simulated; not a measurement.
{"title": "Selective deposition: binding and first reactions of HfCp₂Me₂ [bis(cyclopentadienyl)dimethylhafnium] on hydroxylated monoclinic ZrO₂(-111), with 4.5 bridging OH per nm²", "notation": "A star marks what is bound to the surface. Cp is cyclopentadienyl and Me is methyl.", "series": [{"series": "Selective deposition: HfCp₂Me₂ [bis(cyclopentadienyl)dimethylhafnium] on each surface", "what_changes": "the surface"}, {"series": "Selective deposition: each precursor on hydroxylated monoclinic ZrO₂(-111), with 4.5 bridging OH per nm²", "what_changes": "the precursor"}], "method": {"slab": "The slab was cut from the bulk crystal, with 3 trilayers, of which the lowest is held. Water was split on it, at places that were sought with the learned potential PET-MAD and ranked in r²SCAN+rVV10. Its back has the same ending, which is held too. For this record DFT relaxed all but the 45 held atoms of the slab's 126 (Zr₃₆H₁₂O₇₈), in a periodic cell of 11.97 by 12.18 Å at 114° (1.33 nm²) that is 32.5 Å high.", "dft": "Plane-wave PAW DFT, with a cutoff of 540 eV (around which the plane waves fade out), the Γ point alone, Gaussian smearing of 0.01 eV and a dipole correction. Each gas is one molecule in a box, at the same cutoff. Structures were converged on r²SCAN+rVV10's own forces, to 0.03 eV/Å unless a doubt says otherwise, by our optimiser, in which a learned potential only chooses the next point. Each energy is then a single point with a search for lower electronic states, magnetic ones included. The values in HSE06-D3(BJ), optB88-vdW, rev-vdW-DF2 and ωB97M-V are such single points on r²SCAN+rVV10's structures, and not those methods' own minima or saddles.", "search_for_poses": "Poses of the whole molecule were proposed by the learned potential PET-MAD-S 1.6.0 and another learned potential, from 240 starts and by brief heating. DFT relaxed 7 of the lowest. The bound state is the lowest that stayed whole, of those and of the reactions' own starts, and a lower one may exist.", "search_for_reactions": "The sorts of reaction were chosen by rule, from the molecule's groups and the face's sites. Each was searched with the potential PET-MAD (PET-MAD-S 1.6, learned from r²SCAN without spin), with D3(BJ) added, from many docked starts at a few sites of each kind and from the lowest poses, by climbing from half-made bonds and by driving them. A second search with a learned potential proposed further paths. DFT followed the likeliest paths of the likeliest sorts, going by their tops and by how firmly their products are held. A product is its own path's, and a lower one may lie at another site. A saddle has a negative curvature in DFT, and was followed down on both sides. No barrier was searched for between the gas, the bound state and a path's own start. A lower path, or another reaction altogether, may exist.", "warnings": "The optimiser's points go through the program's interface for dynamics, which can warn of a trajectory's energy whenever the search jumps to an unrelated structure. A real change of electronic state at a given structure shows against its single point, and is then listed as a doubt.", "states": "All of these are r²SCAN+rVV10's, unless a key names another method. An atom's number is its place in the cell, and a bonded neighbour is any atom within about 1.3 times the sum of the covalent radii, which at a saddle can be a mere contact. Energies count from the surface before the step, with any arriving gas far away. An imaginary wavenumber is from DFT's curvature along a direction that the optimiser's model gave, so its size is a lower limit. A slab's gap and edges are those of the whole thin slab at its k-points, surface states and underside included, so they aren't the material's own. Where a molecule has no bound empty level, its LUMO is a state of its box. The dipole is the whole cell's, and is positive where its positive end is on top. Lists of vibrations hold the other atoms still, and so can give a smaller imaginary one. Positions are those of the molecule and the atoms that hold it, with the vacuum along +z."}, "known_errors": ["This method's transition states missed our check against measurements: r²SCAN+rVV10 put 18 of 19, mostly of small molecules on silicon and metals, lower against the gas than experiments do, and was off by 0.38 eV on average (76% of their mean size, or 3.7 decades in a rate at 250 °C), and rev-vdW-DF2 by 0.30 eV (59%). A second check judged r²SCAN+rVV10's mean errors by pass marks that we fixed beforehand. Its measurements are mostly of small molecules, and its desorptions mostly of weakly bound ones, near 200 K. The 55 free-energy barriers to desorption from metals were 22% off, mostly too high, which passes, but is no better than guessing one value for all (rev-vdW-DF2 was 30% off, mostly too low, and misses). Without Au and Ag r²SCAN+rVV10's error is 32%, which would miss. The 31 on bare oxides and graphite were 18% off, which passes (rev-vdW-DF2 was 29% off, and misses). The 20 prefactors of desorption were 1.5 decades off, mostly too high, which only just passes, but is no better than guessing one value for all. The 16 free-energy barriers to a first reaction on metals were 26% off, mostly too low, which misses (rev-vdW-DF2 was 26% off, mostly too low, and misses). The 14 free-energy barriers to a layer's decomposition on metals were 51% off, mostly too high, which misses, and is no better than guessing one value for all (rev-vdW-DF2 was 50% off, and misses). The worst was four times too high, in a perfect layer that left its fragments no free site, and 3 more layers gave no value. The 10 chances that a precursor reacts at a collision were 4.2 decades off, too high in 8, which misses, and is no better than guessing one value for all (rev-vdW-DF2 was 4.0 decades off, too high in 8, and misses). About half of those references are our estimates from the dose that saturates a face, whereas the calculation is for its best site. The 12 chances that H₂ or CH₄ reacts at a collision with a metal were 1.6 decades off, too high in 12, which passes (rev-vdW-DF2 was 1.0 decades off, too high in 10, and passes). The 43 full layers' densities were 27% off, which misses. On metals the outcome was right for 42 of 43 molecules that react on heating, and 18 of 27 that leave whole, which misses. Another 5 of its slowest cases hadn't ended. No rate was checked for a precursor of Mo, Ru or Hf, on a native oxide, or for any precursor on a layer.", "In r²SCAN+rVV10, 39 bound states moved by 0.02 eV on average (1% of the binding), and by 0.2 eV at most. The tops of 34 fastest reactions moved by 0.11 eV (11% of the barrier): four were lower by 0.1 to 0.5 eV, and three were higher, the worst by 0.8 and 1.2 eV. Once a slower reaction's top fell by 0.5 eV, which made it the fastest. Both searches share their potentials and their rules for sites, so they can miss the same path.", "Outside the rates, energies are electronic ones, extrapolated to no smearing, with no zero-point, thermal or entropy terms and no spin–orbit coupling. They hold for this slab and coverage, and the slab's size wasn't varied for this case.", "The face is one ideal slab, without steps, defects or impurities other than any that its description names, and it carries one such molecule in each cell.", "These are calculated steps on ideal slabs, and no forecast of whether or where a film grows, even where the methods agree. A rule that we built on such steps called 22 of 50 published cases of selective deposition rightly (44%), where always saying “no selectivity” gets 25."], "doubts": ["Some of these results are doubtful; see the notes after them."], "binding": {"value": {"quantity": "adsorption energy, which is negative where it binds. With its sign turned it's the barrier to desorption, if none lies in the way of adsorption", "eV": {"r²SCAN+rVV10": -1.08, "HSE06-D3(BJ)": -1.4, "optB88-vdW": -1.14, "rev-vdW-DF2": -0.9, "ωB97M-V": -1.12}, "agreement": "The slab's 5 methods with dispersion agree on the sign, and span 0.50 eV, or 46% of r²SCAN+rVV10's value."}, "relaxed_poses_above_the_lowest_in_r²SCAN+rVV10_eV": "0.00, 0.01, 0.09, 0.09, 0.17, 0.34, 0.35. These are the relaxations' own energies, before any search for a lower magnetic state.", "held_by": "1 bond between its C and the face's Zr", "shortest_distances_Å": {"its C to the face's Zr": 2.81}, "states": {"the surface alone": {"bonded_neighbours_Å": {"Zr101": "O80 1.98, O106 2.05, O95 2.09, O112 2.10, O110 2.22, O90 2.32"}, "bader_charges_e": {"Zr101": 2.64}, "gap_eV": {"r²SCAN+rVV10": 4.43, "HSE06-D3(BJ)": 5.56}, "band_edges_from_the_vacuum_eV": {"r²SCAN+rVV10": {"highest_filled": -6.52, "lowest_empty": -2.09}, "HSE06-D3(BJ)": {"highest_filled": -7.22, "lowest_empty": -1.67}}, "dipole_e_Å": 0.0}, "the free molecule": {"bonded_neighbours_Å": {"Hf127": "12 C at 2.24 to 2.53", "C148": "H149 1.10, H150 1.10, H151 1.10, Hf127 2.24", "H150": "C148 1.10"}, "bader_charges_e": {"Hf127": 2.17, "C148": -0.46, "H150": -0.03}, "homo_lumo_gap_eV": {"r²SCAN+rVV10": 4.42, "HSE06-D3(BJ)": 5.3}}, "the bound molecule": {"bonded_neighbours_Å": {"Zr101": "O80 2.01, O106 2.03, O95 2.10, O112 2.13, O110 2.24, O90 2.34, C148 2.81", "Hf127": "12 C at 2.25 to 2.54", "C148": "H151 1.09, H149 1.10, H150 1.10, Hf127 2.25, Zr101 2.81", "H150": "C148 1.10"}, "bader_charges_e": {"Zr101": 2.65, "Hf127": 2.18, "C148": -0.51, "H150": -0.02, "sum over the atoms from the gas": 0.05}, "gap_eV": {"r²SCAN+rVV10": 4.23, "HSE06-D3(BJ)": 5.06}, "dipole_e_Å": 0.38}}, "vibrations": {"method": "r²SCAN+rVV10, harmonic, with imaginary wavenumbers written as negative", "moving_atoms": "C12H16Hf", "zero_point_energy_less_the_reactants_eV": 0.05, "wavenumbers_per_cm": [3239, 3236, 3232, 3226, 3221, 3218, 3212, 3208, 3193, 3183, 3105, 3088, 3072, 3048, 2960, 2957, 1473, 1471, 1467, 1464, 1451, 1446, 1427, 1419, 1397, 1393, 1392, 1389, 1291, 1286, 1149, 1147, 1108, 1099, 1089, 1086, 1082, 1080, 1041, 1038, 1033, 1030, 945, 942, 914, 907, 868, 864, 860, 858, 857, 848, 843, 827, 825, 816, 805, 702, 633, 629, 626, 621, 576, 501, 491, 454, 313, 300, 299, 289, 277, 269, 257, 248, 199, 196, 190, 147, 136, 93, 55, 52, 45, 32, 26, 21, 19]}, "positions_Å": "O80 4.55 2.89 12.48; O90 2.41 3.72 13.74; O95 6.59 3.87 14.35; Zr101 4.59 3.26 14.45; O106 4.17 5.23 14.68; O110 5.86 1.44 14.76; O112 3.31 1.66 15.08; Hf127 4.37 2.05 19.05; C128 2.03 2.99 18.88; C129 1.96 1.90 19.78; C130 2.75 2.23 20.91; C131 3.29 3.53 20.71; C132 2.83 4.00 19.46; H133 1.57 3.03 17.90; H134 1.43 0.98 19.62; H135 2.89 1.60 21.78; H136 3.92 4.06 21.40; H137 3.09 4.94 19.00; C138 6.89 2.19 19.05; C139 6.43 2.51 20.35; C140 5.86 1.34 20.91; C141 5.95 0.31 19.95; C142 6.58 0.84 18.80; H143 7.38 2.85 18.36; H144 6.52 3.47 20.84; H145 5.43 1.25 21.90; H146 5.58 -0.70 20.06; H147 6.77 0.30 17.88; C148 4.80 3.34 17.26; H149 3.81 3.52 16.82; H150 5.41 2.65 16.66; H151 5.32 4.29 17.36; C152 3.64 0.25 17.88; H153 3.37 -0.63 18.47; H154 4.49 -0.05 17.25; H155 2.78 0.52 17.27"}, "reactions": [{"sort": "exchange of its Me with the face's O–H", "equation": "O–H* + HfCp₂Me₂ → O–Hf(C₅H₅)₂Me* + CH₄", "reacting_bonds": {"where_the_path's_search_began": "at an OH bonded to two Zr, with that group's own hydrogen", "bonds_to_form": ["H126–C148", "Hf127–O118"], "bonds_to_break": ["O118–H126", "Hf127–C148"]}, "outcome": "One saddle was found on the path.", "values": [{"quantity": "barrier, from the bound molecule to the highest saddle", "eV": {"r²SCAN+rVV10": 0.42, "HSE06-D3(BJ)": 0.49, "optB88-vdW": 0.45, "rev-vdW-DF2": 0.45, "ωB97M-V": 0.55}, "agreement": "The slab's 5 methods with dispersion span 0.13 eV, or 31% of r²SCAN+rVV10's value."}, {"quantity": "energy of the highest saddle, from the reactants apart", "eV": {"r²SCAN+rVV10": -0.66, "HSE06-D3(BJ)": -0.9, "optB88-vdW": -0.68, "rev-vdW-DF2": -0.45, "ωB97M-V": -0.57}, "agreement": "The slab's 5 methods with dispersion agree on the sign, and span 0.45 eV, or 68% of r²SCAN+rVV10's value."}, {"quantity": "reaction energy with all the products on the surface, from the reactants apart", "eV": {"r²SCAN+rVV10": -2.66, "HSE06-D3(BJ)": -2.92, "optB88-vdW": -2.76, "rev-vdW-DF2": -2.42, "ωB97M-V": -2.67}, "agreement": "The slab's 5 methods with dispersion agree on the sign, and span 0.50 eV, or 19% of r²SCAN+rVV10's value."}, {"quantity": "reaction energy with the by-product in the gas, from the reactants apart", "eV": {"r²SCAN+rVV10": -2.59, "HSE06-D3(BJ)": -2.88, "optB88-vdW": -2.68, "rev-vdW-DF2": -2.42, "ωB97M-V": -2.59}, "agreement": "The slab's 5 methods with dispersion agree on the sign, and span 0.46 eV, or 18% of r²SCAN+rVV10's value."}, {"quantity": "desorption energy of the by-product, which includes the surface's relaxation afterwards, with no barrier searched for", "eV": {"r²SCAN+rVV10": 0.07, "HSE06-D3(BJ)": 0.04, "optB88-vdW": 0.08, "rev-vdW-DF2": 0.0, "ωB97M-V": 0.08}, "agreement": "The slab's 5 methods with dispersion span 0.08 eV, about a value near zero."}], "states": [{"state": "the path's start", "is": "a minimum", "energy_eV": -0.9, "lengths_Å": {"H126–C148": 2.05, "Hf127–O118": 2.25, "O118–H126": 0.97, "Hf127–C148": 2.38}, "bonded_neighbours_Å": {"O118": "H126 0.97, Zr98 2.13, Hf127 2.25", "H126": "O118 0.97", "Hf127": "O118 2.25, 12 C at 2.38 to 2.55", "C148": "H151 1.10, H149 1.10, H150 1.10, Hf127 2.38"}, "bader_charges_e": {"O118": -1.29, "H126": 0.59, "Hf127": 2.23, "C148": -0.4, "sum over the atoms from the gas": 0.04}, "gap_eV": {"r²SCAN+rVV10": 2.9, "HSE06-D3(BJ)": 3.73}, "dipole_e_Å": -0.03, "other_bonds_since_the_reactants": "Zr105–C152 formed, and Zr105–O118 parted"}, {"state": "the saddle", "is": "a saddle", "energy_eV": -0.66, "lengths_Å": {"H126–C148": 1.49, "Hf127–O118": 2.13, "O118–H126": 1.14, "Hf127–C148": 2.63}, "angles_deg": {"O118–H126–C148": 167, "Hf127–C148–H126": 53, "H126–O118–Hf127": 73, "C148–Hf127–O118": 66}, "imaginary_wavenumber_per_cm": 873, "bonded_neighbours_Å": {"O118": "H126 1.14, Zr98 2.04, Hf127 2.13", "H126": "O118 1.14, Hf127 2.11", "Hf127": "H126 2.11, O118 2.13, 12 C at 2.32 to 2.63", "C148": "H151 1.09, H150 1.10, H149 1.10, Hf127 2.63"}, "bader_charges_e": {"O118": -1.29, "H126": 0.48, "Hf127": 2.26, "C148": -0.41}, "gap_eV": {"r²SCAN+rVV10": 3.19, "HSE06-D3(BJ)": 4.05}, "dipole_e_Å": 0.21, "other_bonds_since_the_reactants": "Zr105–C152 formed, and Zr105–O118 parted"}, {"state": "the path's end", "is": "a minimum", "energy_eV": -2.66, "lengths_Å": {"H126–C148": 1.09, "Hf127–O118": 1.93, "O118–H126": 3.01, "Hf127–C148": 4.28}, "bonded_neighbours_Å": {"O118": "Hf127 1.93, Zr98 2.00", "H126": "C148 1.09", "Hf127": "O118 1.93, 11 C at 2.27 to 2.56", "C148": "H149 1.09, H151 1.09, H150 1.09, H126 1.09"}, "bader_charges_e": {"O118": -1.27, "H126": -0.01, "Hf127": 2.28, "C148": -0.01}, "gap_eV": {"r²SCAN+rVV10": 3.62, "HSE06-D3(BJ)": 4.45}, "dipole_e_Å": 0.19, "other_bonds_since_the_reactants": "Zr105–O118 parted"}, {"state": "the surface after the step", "is": "a minimum", "lengths_Å": {"Hf127–O118": 1.93}, "bonded_neighbours_Å": {"O118": "Hf127 1.93, Zr98 2.01", "Hf127": "O118 1.93, 11 C at 2.27 to 2.56"}, "bader_charges_e": {"O118": -1.27, "Hf127": 2.28}, "gap_eV": {"r²SCAN+rVV10": 3.57, "HSE06-D3(BJ)": 4.42}, "band_edges_from_the_vacuum_eV": {"r²SCAN+rVV10": {"highest_filled": -5.46, "lowest_empty": -1.89}, "HSE06-D3(BJ)": {"highest_filled": -5.9, "lowest_empty": -1.48}}, "dipole_e_Å": 0.15, "other_bonds_since_the_reactants": "Zr105–O118 parted"}, {"state": "the leaving gas", "is": "a molecule of CH₄", "lengths_Å": {"H126–C148": 1.09}, "bonded_neighbours_Å": {"H126": "C148 1.09", "C148": "H150 1.09, H126 1.09, H149 1.09, H151 1.09"}, "bader_charges_e": {"H126": -0.01, "C148": 0.02}, "homo_lumo_gap_eV": {"r²SCAN+rVV10": 9.74, "HSE06-D3(BJ)": 10.18}}], "vibrations_at_its_top": {"method": "r²SCAN+rVV10, harmonic, with imaginary wavenumbers written as negative", "moving_atoms": "C12H17HfO", "zero_point_energy_less_the_reactants_eV": -0.03, "wavenumbers_per_cm": [3244, 3244, 3233, 3231, 3228, 3225, 3216, 3212, 3212, 3202, 3160, 3089, 3085, 3047, 2990, 2974, 1798, 1482, 1476, 1473, 1468, 1467, 1464, 1439, 1435, 1401, 1399, 1394, 1393, 1287, 1282, 1182, 1155, 1152, 1136, 1089, 1087, 1084, 1080, 1042, 1040, 1037, 1034, 1029, 947, 926, 922, 912, 864, 863, 861, 860, 852, 843, 834, 825, 813, 812, 800, 765, 684, 631, 629, 626, 621, 593, 557, 480, 428, 364, 346, 308, 291, 283, 281, 269, 256, 242, 236, 222, 213, 189, 183, 153, 118, 86, 80, 67, 58, 40, 32, 30, -871]}, "positions_Å": {"the saddle": "Zr98 -3.59 9.43 14.40; Zr105 -0.55 10.97 14.75; O118 -3.69 9.46 16.44; H126 -4.69 9.28 16.96; Hf127 -3.38 9.89 18.50; C128 -1.50 8.39 19.31; C129 -2.25 8.78 20.44; C130 -3.54 8.21 20.33; C131 -3.57 7.44 19.14; C132 -2.32 7.56 18.50; H133 -0.48 8.67 19.09; H134 -1.90 9.41 21.24; H135 -4.35 8.32 21.03; H136 -4.42 6.88 18.77; H137 -2.06 7.12 17.56; C138 -5.08 11.37 19.66; C139 -3.96 11.38 20.50; C140 -2.90 12.00 19.81; C141 -3.40 12.43 18.55; C142 -4.74 12.02 18.45; H143 -6.05 10.95 19.90; H144 -3.91 10.96 21.49; H145 -1.89 12.15 20.17; H146 -2.83 12.93 17.78; H147 -5.37 12.19 17.59; C148 -5.82 9.07 17.92; H149 -6.11 8.12 17.46; H150 -6.55 9.83 17.61; H151 -5.96 8.91 18.99; C152 -1.44 10.62 17.45; H153 -1.89 11.32 16.74; H154 -1.01 9.74 16.98; H155 -0.69 11.15 18.04", "the surface after the step": "Zr98 -3.62 9.39 14.42; O118 -3.76 8.93 16.36; Hf127 -3.28 9.34 18.19; C128 -1.37 8.32 19.53; C129 -2.56 7.95 20.18; C130 -3.30 7.11 19.31; C131 -2.53 6.91 18.14; C132 -1.35 7.67 18.27; H133 -0.61 8.98 19.91; H134 -2.88 8.28 21.16; H135 -4.26 6.66 19.52; H136 -2.81 6.32 17.28; H137 -0.57 7.77 17.53; C138 -5.69 10.06 18.42; C139 -5.24 9.74 19.72; C140 -4.27 10.69 20.09; C141 -4.12 11.60 19.02; C142 -5.00 11.21 17.98; H143 -6.42 9.50 17.84; H144 -5.58 8.91 20.32; H145 -3.73 10.72 21.03; H146 -3.44 12.44 18.99; H147 -5.08 11.70 17.02; C152 -1.60 10.75 17.62; H153 -2.02 11.50 16.94; H154 -0.86 10.12 17.12; H155 -1.08 11.30 18.40"}}, {"sort": "scission of its Hf–Me bond", "equation": "HfCp₂Me₂ → Hf(C₅H₅)₂Me* + Me*", "reacting_bonds": {"where_the_path's_search_began": "with the molecule's Hf brought to an OH bonded to two Zr, and its C to a Zr atom bonded to six O", "bonds_to_form": ["Hf127–O118", "C148–Zr102"], "bonds_to_break": ["Hf127–C148"]}, "outcome": "One saddle was found on the path. The product has a lower form, which a learned potential found and DFT relaxed, and the way to it wasn't calculated. The reaction energy is that form's.", "doubts": ["Some of these results are doubtful; see the notes after them."], "values": [{"quantity": "barrier, from the bound molecule to the highest saddle", "eV": {"r²SCAN+rVV10": 0.58, "HSE06-D3(BJ)": 0.6, "optB88-vdW": 0.59, "rev-vdW-DF2": 0.62, "ωB97M-V": 0.55}, "agreement": "The slab's 5 methods with dispersion span 0.07 eV, or 12% of r²SCAN+rVV10's value."}, {"quantity": "energy of the highest saddle, from the reactants apart", "eV": {"r²SCAN+rVV10": -0.5, "HSE06-D3(BJ)": -0.8, "optB88-vdW": -0.54, "rev-vdW-DF2": -0.28, "ωB97M-V": -0.57}, "agreement": "The slab's 5 methods with dispersion agree on the sign, and span 0.52 eV, or 104% of r²SCAN+rVV10's value."}, {"quantity": "reaction energy with all the products on the surface, from the reactants apart", "eV": {"r²SCAN+rVV10": -1.25, "HSE06-D3(BJ)": -1.59, "optB88-vdW": -1.28, "rev-vdW-DF2": -0.98, "ωB97M-V": -1.4}, "agreement": "The slab's 5 methods with dispersion agree on the sign, and span 0.61 eV, or 49% of r²SCAN+rVV10's value."}], "states": [{"state": "the saddle", "is": "a saddle", "energy_eV": -0.5, "lengths_Å": {"Hf127–O118": 2.21, "C148–Zr102": 2.43, "Hf127–C148": 2.73}, "angles_deg": {"C148–Hf127–O118": 71, "Hf127–C148–Zr102": 135}, "imaginary_wavenumber_per_cm": 205, "bonded_neighbours_Å": {"Zr102": "O96 2.09, O114 2.11, O81 2.16, O111 2.21, O108 2.22, O88 2.30, C148 2.43", "O118": "H126 0.97, Zr98 2.20, Hf127 2.21", "Hf127": "O118 2.21, 12 C at 2.34 to 2.73", "C148": "H149 1.08, H151 1.08, H150 1.08, Zr102 2.43, Hf127 2.73"}, "bader_charges_e": {"Zr102": 2.65, "O118": -1.29, "Hf127": 2.22, "C148": -0.56, "sum over the atoms from the gas": 0.09}, "gap_eV": {"r²SCAN+rVV10": 2.88, "HSE06-D3(BJ)": 3.71}, "dipole_e_Å": 0.15, "other_bonds_since_the_reactants": "Zr105–O118 parted"}, {"state": "the settled product", "bonded_neighbours_Å": {"Zr102": "O96 2.09, O114 2.10, O111 2.25, O108 2.25, O81 2.27, O88 2.30, C148 2.32", "O118": "H126 0.98, Hf127 2.05, Zr98 2.33", "Hf127": "O118 2.05, 11 C at 2.24 to 2.55", "C148": "H151 1.10, H149 1.10, H150 1.10, Zr102 2.32"}, "bader_charges_e": {"Zr102": 2.63, "O118": -1.32, "Hf127": 2.27, "C148": -0.46}, "gap_eV": {"r²SCAN+rVV10": 2.84, "HSE06-D3(BJ)": 3.78}, "dipole_e_Å": 0.42}], "notes_on_the_results": {"doubts": ["Another proposed path, which might be lower, came to nothing in DFT. The path has a hump, at which no saddle was found."]}}, {"sort": "exchange of its C₅H₅ with the face's O–H", "equation": "O–H* + HfCp₂Me₂ → O–Hf(C₅H₅)Me₂* + CpH", "reacting_bonds": {"where_the_path's_search_began": "at an O atom bonded to three Zr, with the proton of a neighbour, an OH bonded to two Zr", "bonds_to_form": ["H126–C128", "Hf127–O108"], "bonds_to_break": ["O118–H126"], "bonds_free_to_break_or_stay": ["Hf127–C128", "Hf127–C129", "Hf127–C130", "Hf127–C131", "Hf127–C132"]}, "outcome": "Two saddles were found on the path. Another proposed path has a saddle 0.52 eV lower in r²SCAN+rVV10, but was passed over, as its product was poorer or its other stages higher or not found. The product has a lower form, which a learned potential found and DFT relaxed, and the way to it wasn't calculated.", "values": [{"quantity": "barrier, from the bound molecule to the highest saddle", "eV": {"r²SCAN+rVV10": 0.75, "HSE06-D3(BJ)": 0.73, "optB88-vdW": 0.8, "rev-vdW-DF2": 0.87, "ωB97M-V": 0.96}, "agreement": "The slab's 5 methods with dispersion span 0.23 eV, or 31% of r²SCAN+rVV10's value."}, {"quantity": "energy of the highest saddle, from the reactants apart", "eV": {"r²SCAN+rVV10": -0.33, "HSE06-D3(BJ)": -0.67, "optB88-vdW": -0.34, "rev-vdW-DF2": -0.04, "ωB97M-V": -0.16}, "agreement": "The slab's 5 methods with dispersion agree on the sign, and span 0.63 eV, or 191% of r²SCAN+rVV10's value."}, {"quantity": "reaction energy with all the products on the surface, from the reactants apart", "eV": {"r²SCAN+rVV10": -1.15, "HSE06-D3(BJ)": -1.55, "optB88-vdW": -1.31, "rev-vdW-DF2": -0.93, "ωB97M-V": -1.2}, "agreement": "The slab's 5 methods with dispersion agree on the sign, and span 0.62 eV, or 54% of r²SCAN+rVV10's value."}, {"quantity": "reaction energy with the by-product in the gas, from the reactants apart", "eV": {"r²SCAN+rVV10": -0.53, "HSE06-D3(BJ)": -0.82, "optB88-vdW": -0.61, "rev-vdW-DF2": -0.39, "ωB97M-V": -0.54}, "agreement": "The slab's 5 methods with dispersion agree on the sign, and span 0.43 eV, or 81% of r²SCAN+rVV10's value."}, {"quantity": "the same, with the product in its settled form", "eV": {"r²SCAN+rVV10": -0.7, "HSE06-D3(BJ)": -1.12, "optB88-vdW": -0.78, "rev-vdW-DF2": -0.58, "ωB97M-V": -0.73}, "agreement": "The slab's 5 methods with dispersion agree on the sign, and span 0.54 eV, or 77% of r²SCAN+rVV10's value."}, {"quantity": "desorption energy of the by-product, which includes the surface's relaxation afterwards, with no barrier searched for", "eV": {"r²SCAN+rVV10": 0.62, "HSE06-D3(BJ)": 0.73, "optB88-vdW": 0.7, "rev-vdW-DF2": 0.54, "ωB97M-V": 0.66}, "agreement": "The slab's 5 methods with dispersion agree on the sign, and span 0.19 eV, or 31% of r²SCAN+rVV10's value."}], "states": [{"state": "saddle 2", "is": "a saddle", "energy_eV": -0.33, "lengths_Å": {"H126–C128": 1.37, "Hf127–O108": 2.02, "O118–H126": 1.28, "Hf127–C128": 3.59, "Hf127–C129": 3.12, "Hf127–C130": 3.84, "Hf127–C131": 4.66, "Hf127–C132": 4.57}, "angles_deg": {"O118–H126–C128": 168, "Hf127–C128–H126": 41, "C128–Hf127–O108": 120, "C129–Hf127–O108": 143, "C130–Hf127–O108": 139, "C131–Hf127–O108": 124, "C132–Hf127–O108": 116}, "imaginary_wavenumber_per_cm": 1114, "bonded_neighbours_Å": {"O108": "Hf127 2.02, Zr102 2.16, Zr98 2.44, Zr105 2.50", "O118": "Zr98 2.03, Hf127 2.10", "H126": "C128 1.37", "Hf127": "O108 2.02, O118 2.10, H151 2.27, C152 2.29, C148 2.42, C138 2.53, C139 2.55, C142 2.56, C140 2.59, C141 2.59", "C128": "H133 1.09, H126 1.37, C132 1.44, C129 1.45", "C129": "H134 1.08, C130 1.38, C128 1.45", "C130": "H135 1.08, C129 1.38, C131 1.42", "C131": "H136 1.08, C132 1.39, C130 1.42", "C132": "H137 1.08, C131 1.39, C128 1.44"}, "bader_charges_e": {"O108": -1.36, "O118": -1.27, "H126": 0.43, "Hf127": 2.39, "C128": -0.19, "C129": -0.14, "C130": -0.05, "C131": -0.07, "C132": -0.1}, "gap_eV": {"r²SCAN+rVV10": 2.87, "HSE06-D3(BJ)": 3.66}, "dipole_e_Å": -0.21, "other_bonds_since_the_reactants": "Zr105–C148 and Hf127–H151 formed, and Zr105–O118 parted"}, {"state": "the path's end", "is": "a minimum", "energy_eV": -1.15, "lengths_Å": {"H126–C128": 1.1, "Hf127–O108": 2.04, "O118–H126": 4.49, "Hf127–C128": 5.7, "Hf127–C129": 4.57, "Hf127–C130": 5.28, "Hf127–C131": 6.0, "Hf127–C132": 6.2}, "bonded_neighbours_Å": {"O108": "Hf127 2.04, Zr102 2.07, Zr98 2.48, Zr105 2.50", "O118": "Hf127 2.06, Zr98 2.07, Zr105 2.42", "H126": "C128 1.10", "Hf127": "O108 2.04, O118 2.06, C152 2.29, C148 2.29, C139 2.56, C141 2.57, C138 2.57, C140 2.57, C142 2.59", "C128": "H133 1.10, H126 1.10, C132 1.49, C129 1.50", "C129": "H134 1.08, C130 1.35, C128 1.50", "C130": "H135 1.08, C129 1.35, C131 1.46", "C131": "H136 1.08, C132 1.35, C130 1.46", "C132": "H137 1.08, C131 1.35, C128 1.49"}, "bader_charges_e": {"O108": -1.35, "O118": -1.29, "H126": 0.06, "Hf127": 2.33, "C128": 0.0, "C129": -0.08, "C130": -0.06, "C131": -0.04, "C132": -0.06}, "gap_eV": {"r²SCAN+rVV10": 3.48, "HSE06-D3(BJ)": 4.37}, "dipole_e_Å": 0.06, "other_bonds_since_the_reactants": "Zr105–C148 and O118–Hf127 formed"}, {"state": "the surface after the step", "is": "a minimum", "lengths_Å": {"Hf127–O108": 2.03}, "bonded_neighbours_Å": {"O108": "Hf127 2.03, Zr102 2.07, Zr98 2.47, Zr105 2.51", "O118": "Hf127 2.06, Zr98 2.08, Zr105 2.39", "Hf127": "O108 2.03, O118 2.06, C152 2.28, C148 2.30, C139 2.55, C138 2.56, C140 2.56, C141 2.57, C142 2.59"}, "bader_charges_e": {"O108": -1.34, "O118": -1.29, "Hf127": 2.33}, "gap_eV": {"r²SCAN+rVV10": 3.43, "HSE06-D3(BJ)": 4.33}, "band_edges_from_the_vacuum_eV": {"r²SCAN+rVV10": {"highest_filled": -5.67, "lowest_empty": -2.23}, "HSE06-D3(BJ)": {"highest_filled": -6.17, "lowest_empty": -1.84}}, "dipole_e_Å": -0.01, "other_bonds_since_the_reactants": "Zr105–C148 and O118–Hf127 formed"}, {"state": "the settled product", "bonded_neighbours_Å": {"O108": "Zr102 1.94, Hf127 1.94", "O118": "Zr98 2.06, Zr105 2.10, Hf127 2.15", "Hf127": "O108 1.94, O118 2.15, C152 2.27, C148 2.39, C138 2.55, C141 2.55, C142 2.57, C139 2.57, C140 2.57"}, "bader_charges_e": {"O108": -1.25, "O118": -1.34, "Hf127": 2.39}, "gap_eV": {"r²SCAN+rVV10": 3.32, "HSE06-D3(BJ)": 4.18}, "dipole_e_Å": -0.28}]}], "rates": {"about": "Rates are by transition-state theory, from each named method's energies on r²SCAN+rVV10's structures, with a value for each temperature. The spread is the range of the methods' logarithms. rev-vdW-DF2 and optB88-vdW are close kin, so their agreement shows little. Gases are ideal, with their translation, rigid rotation, symmetry number and spin. Calculated vibrations are r²SCAN+rVV10's harmonic ones, of the whole molecule and of the surface's light atoms that it engages. A small imaginary one counts as real, and any under 50 cm⁻¹ is raised to that. Estimated vibrations come from a rule of ours, which turns a gas's rigid motions into soft vibrations and is fitted to calculated ones, so their prefactors are only typical ones. On 919 calculated states, most of them outside that fit, it misses the free energy's thermal part by 12% on average (about 13-fold in a rate at 280 °C), and by far more with bulky ligands, so it's shifted to match a like calculated state where there is one. Every site is taken to cover 0.2 nm², to match the calculated one, to ignore its neighbours and to trap each molecule that strikes it while it's empty. Desorption follows from that by detailed balance. “At once” marks a constant over kT/h, about 10¹³ s⁻¹, where this theory fails and no spread is given. A reaction's rate is how fast an unreacted site is converted for good, if that were its only reaction. A product can fall back until its by-product leaves, or until a further step uses it up, which is assumed to take a second. Only the time that a site spends unreacted is counted, so a rate can exceed that step's. The rate includes the wait for a molecule, so it can't exceed the collisions, and methods that all reach that limit may still differ on the barrier. Tunnelling, other conformers and a weakly bound molecule's free gliding are left out, so the spread isn't the whole error. These are single steps on an ideal face, and not rates of growth.", "celsius": [150, 250, 350, 450], "gas_pressure_Pa": 10, "log10_collisions_with_a_site_per_second": [4.1, 4.1, 4.1, 4.0], "the_whole_molecule": {"vibrations": "calculated", "entropy_of_adsorption_J_per_mol_K_at_250_C_and_1_bar": -194, "desorption": {"log10_prefactor_per_second_at_250_C": 18.0, "arrhenius_activation_energy_eV_at_250_C": {"r²SCAN+rVV10": 0.95, "rev-vdW-DF2": 0.78, "optB88-vdW": 1.01, "HSE06-D3(BJ)": 1.27, "ωB97M-V": 1.0}, "log10_rate_constant_per_second": {"r²SCAN+rVV10": [6.6, 8.8, 10.3, 11.3], "rev-vdW-DF2": [8.7, 10.5, 11.7, 12.6], "optB88-vdW": [5.9, 8.3, 9.8, 10.9], "HSE06-D3(BJ)": [2.8, 5.8, 7.7, 9.1], "ωB97M-V": [6.1, 8.4, 9.9, 11.0], "spread": [5.9, 4.7, 4.0, 3.5]}}, "log10_share_of_sites_taken_if_it_did_not_react": {"r²SCAN+rVV10": [-2.5, -4.7, -6.2, -7.3], "rev-vdW-DF2": [-4.6, -6.4, -7.7, -8.5], "optB88-vdW": [-1.8, -4.2, -5.8, -6.9], "HSE06-D3(BJ)": [0.0, -1.7, -3.7, -5.1], "ωB97M-V": [-1.9, -4.3, -5.9, -7.0], "spread": [4.6, 4.7, 4.0, 3.4]}}, "reactions": [{"equation": "O–H* + HfCp₂Me₂ → O–Hf(C₅H₅)₂Me* + CH₄", "vibrations": "calculated", "over_its_transition_state_from_the_bound_molecule": {"log10_prefactor_per_second_at_250_C": 12.0, "arrhenius_activation_energy_eV_at_250_C": {"r²SCAN+rVV10": 0.33, "rev-vdW-DF2": 0.37, "optB88-vdW": 0.36, "HSE06-D3(BJ)": 0.41, "ωB97M-V": 0.46}, "log10_rate_constant_per_second": {"r²SCAN+rVV10": [8.0, 8.8, 9.3, 9.7], "rev-vdW-DF2": [7.6, 8.4, 9.0, 9.4], "optB88-vdW": [7.6, 8.5, 9.0, 9.4], "HSE06-D3(BJ)": [7.1, 8.0, 8.7, 9.1], "ωB97M-V": [6.5, 7.5, 8.2, 8.7], "spread": [1.5, 1.3, 1.1, 1.0]}}, "log10_reverse_rate_constant_per_second": {"r²SCAN+rVV10": [-11.9, -7.6, -4.7, -2.5], "rev-vdW-DF2": [-11.5, -7.3, -4.4, -2.3], "optB88-vdW": [-12.7, -8.3, -5.2, -3.0], "HSE06-D3(BJ)": [-12.1, -7.7, -4.8, -2.7], "ωB97M-V": [-13.0, -8.5, -5.4, -3.2], "spread": [1.5, 1.2, 1.0, 0.9]}, "desorption_of_its_by_product": "at once", "log10_chance_that_a_colliding_molecule_reacts_before_it_leaves": {"r²SCAN+rVV10": [0.0, -0.3, -1.1, -1.7], "rev-vdW-DF2": [-1.2, -2.1, -2.7, -3.1], "optB88-vdW": [0.0, -0.2, -0.9, -1.5], "HSE06-D3(BJ)": [0.0, 0.0, 0.0, -0.3], "ωB97M-V": [-0.2, -0.9, -1.7, -2.3], "spread": [1.2, 2.1, 2.7, 2.8]}, "log10_rate_per_site_per_second_if_it_were_the_only_reaction": {"r²SCAN+rVV10": [4.1, 3.8, 3.0, 2.3], "rev-vdW-DF2": [3.0, 2.0, 1.3, 0.9], "optB88-vdW": [4.1, 3.9, 3.2, 2.5], "HSE06-D3(BJ)": [4.1, 4.1, 4.0, 3.7], "ωB97M-V": [4.0, 3.2, 2.4, 1.8], "spread": [1.1, 2.1, 2.7, 2.8]}}, {"equation": "HfCp₂Me₂ → Hf(C₅H₅)₂Me* + Me*", "note": "By r²SCAN+rVV10 at 150 °C its product mostly falls back, so its rate rests on the assumed further step, and would be higher if that is quicker.", "vibrations": "calculated and estimated", "over_its_transition_state_from_the_bound_molecule": {"log10_prefactor_per_second_at_250_C": 12.0, "log10_rate_constant_per_second": {"r²SCAN+rVV10": [5.5, 6.7, 7.6, 8.2], "rev-vdW-DF2": [5.0, 6.4, 7.3, 7.9], "optB88-vdW": [5.3, 6.6, 7.4, 8.1], "HSE06-D3(BJ)": [5.3, 6.5, 7.4, 8.0], "ωB97M-V": [5.8, 7.0, 7.8, 8.4], "spread": [0.8, 0.6, 0.5, 0.5]}}, "log10_rate_per_site_per_second_if_it_were_the_only_reaction": {"r²SCAN+rVV10": [-0.6, -3.4, -5.3, -6.7], "rev-vdW-DF2": [-3.9, -6.1, -7.6, -8.6], "optB88-vdW": [-0.2, -3.1, -5.1, -6.5], "HSE06-D3(BJ)": [2.1, -0.2, -2.6, -4.3], "ωB97M-V": [1.1, -2.0, -4.2, -5.7], "spread": [6.0, 5.9, 5.0, 4.3]}}, {"equation": "O–H* + HfCp₂Me₂ → O–Hf(C₅H₅)Me₂* + CpH", "vibrations": "calculated and estimated", "over_its_transition_state_from_the_bound_molecule": {"log10_prefactor_per_second_at_250_C": 12.0, "log10_rate_constant_per_second": {"r²SCAN+rVV10": [4.1, 5.6, 6.6, 7.4], "rev-vdW-DF2": [2.7, 4.5, 5.7, 6.5], "optB88-vdW": [3.5, 5.1, 6.2, 7.0], "HSE06-D3(BJ)": [4.3, 5.8, 6.8, 7.5], "ωB97M-V": [1.5, 3.5, 4.9, 5.9], "spread": [2.8, 2.3, 1.9, 1.6]}}, "log10_rate_per_site_per_second_if_it_were_the_only_reaction": {"r²SCAN+rVV10": [1.6, 0.9, 0.4, 0.1], "rev-vdW-DF2": [-1.9, -2.0, -2.0, -2.0], "optB88-vdW": [1.7, 0.9, 0.4, 0.1], "HSE06-D3(BJ)": [3.9, 3.8, 3.1, 2.4], "ωB97M-V": [-0.4, -0.8, -1.0, -1.1], "spread": [5.8, 5.8, 5.1, 4.4]}}]}, "notes_on_the_results": {"doubts": ["Every OH bridges two Zr, whereas half of those on the like face of HfO₂ are terminal, so the two differ in their sites as well as their cation.", "The face has rearranged under the bound molecule, in that 1 of its Zr–O bonds parted. The binding includes that, and no barrier to it was searched for."]}, "run_times": ["placing of the adsorbate's starts, by geometry alone: 9 s on 4 vCPUs (Intel Xeon).", "relaxations with a learned potential, and not DFT, 2 runs (155 atoms): 3 to 46 s each on one shared H100.", "anneals by molecular dynamics, and relaxations with a learned potential, and not DFT, 4 runs (144 to 155 atoms): 17 to 101 s each on one shared H100.", "search for poses with the learned potential PET-MAD-S 1.6.0 and D3 (155 atoms): 1,590 s on 16 vCPUs (AMD EPYC).", "r²SCAN+rVV10 relaxation, with the learned potential PET-MAD choosing the steps, 16 runs (126 to 155 atoms): 37 to 407 s each on 16 vCPUs (AMD EPYC, Intel Xeon).", "r²SCAN+rVV10 single point, with a search for lower electronic states, 21 runs (126 to 155 atoms): 90 to 588 s each on 16 vCPUs (AMD EPYC, Intel Xeon).", "r²SCAN+rVV10 relaxation of a molecule in the DFT code, with the learned potential PET-MAD choosing the steps (29 atoms): 43 s on 16 vCPUs (AMD EPYC).", "r²SCAN+rVV10 single point of a molecule in the DFT code, with a search for lower electronic states (29 atoms): 41 s on 16 vCPUs (AMD EPYC).", "search for the step's paths with the learned potential PET-MAD and D3(BJ), 3 runs (155 atoms): 4,411 to 7,985 s each on 32 vCPUs (AMD EPYC, Intel Xeon).", "first guesses at the step's saddles with the learned potential PET-MAD and D3(BJ), 3 runs (155 atoms): 456 to 531 s each on 16 vCPUs (AMD EPYC, Intel Xeon).", "searches for saddles and their ends with a learned potential, and not DFT, 9 runs (155 atoms): 24 to 407 s each on one shared H100.", "turning groups about their bonds, with no energies, 3 runs: 2 s each on 4 vCPUs (AMD EPYC).", "checks of the proposed structures with the learned potential PET-MAD and D3(BJ), 3 runs (155 atoms): 496 to 1,809 s each on 8 vCPUs (AMD EPYC, Intel Xeon).", "r²SCAN+rVV10 search for saddles and their ends in the DFT code, with the learned potential PET-MAD choosing the steps, 3 runs (155 atoms): 1,019 to 4,799 s each on 32 vCPUs (AMD EPYC, Intel Xeon).", "r²SCAN+rVV10 search for saddles and their ends in the DFT code, with the learned potential PET-MAD choosing the steps, 2 runs (155 atoms): 2,989 to 3,348 s each on 16 vCPUs (AMD EPYC, Intel Xeon).", "r²SCAN+rVV10 relaxation of a molecule in the DFT code, with the learned potential PET-MAD choosing the steps, 2 runs (5 to 11 atoms): 27 to 34 s each on 8 vCPUs (AMD EPYC, Intel Xeon).", "r²SCAN+rVV10 single point of a molecule in the DFT code, with a search for lower electronic states, 2 runs (5 to 11 atoms): 40 s each on 8 vCPUs (AMD EPYC, Intel Xeon).", "rev-vdW-DF2 single point, with a search for lower electronic states, 4 runs (126 to 155 atoms): 57 to 299 s each on 16 vCPUs (AMD EPYC, Intel Xeon).", "optB88-vdW single point, with a search for lower electronic states, 4 runs (126 to 155 atoms): 43 to 201 s each on 16 vCPUs (AMD EPYC, Intel Xeon).", "HSE06-D3(BJ) single point, with a search for lower electronic states, 3 runs (144 to 155 atoms): 474 to 578 s each on 16 vCPUs (AMD EPYC).", "ωB97M-V single point, with a search for lower electronic states, 3 runs (144 to 155 atoms): 2,142 to 5,674 s each on 16 vCPUs (AMD EPYC, Intel Xeon).", "rev-vdW-DF2 single point of a molecule in the DFT code, with a search for lower electronic states (29 atoms): 24 s on 16 vCPUs (AMD EPYC).", "optB88-vdW single point of a molecule in the DFT code, with a search for lower electronic states (29 atoms): 30 s on 16 vCPUs (AMD EPYC).", "HSE06-D3(BJ) single point of a molecule in the DFT code, with a search for lower electronic states (29 atoms): 14 s on one H200.", "ωB97M-V single point of a molecule in the DFT code, with a search for lower electronic states (29 atoms): 17 s on one H200.", "rev-vdW-DF2 single point of a molecule in the DFT code, with a search for lower electronic states, 2 runs (5 to 11 atoms): 20 to 21 s each on 8 vCPUs (AMD EPYC).", "optB88-vdW single point of a molecule in the DFT code, with a search for lower electronic states, 2 runs (5 to 11 atoms): 20 s each on 8 vCPUs (AMD EPYC).", "HSE06-D3(BJ) single point of a molecule in the DFT code, with a search for lower electronic states, 2 runs (5 to 11 atoms): 21 to 27 s each on 8 vCPUs (AMD EPYC).", "ωB97M-V single point of a molecule in the DFT code, with a search for lower electronic states, 2 runs (5 to 11 atoms): 41 to 69 s each on 8 vCPUs (AMD EPYC).", "HSE06-D3(BJ) single point, with a search for lower electronic states (126 atoms): 21 s on one H200.", "ωB97M-V single point, with a search for lower electronic states (126 atoms): 56 s on one H200.", "rev-vdW-DF2 single points on 6 structures in the DFT code, with a search for lower electronic states (155 atoms): 391 s on 16 vCPUs (AMD EPYC).", "optB88-vdW single points on 6 structures in the DFT code, with a search for lower electronic states (155 atoms): 556 s on 16 vCPUs (Intel Xeon).", "HSE06-D3(BJ) single points on 6 structures in the DFT code, with a search for lower electronic states (155 atoms): 7,360 s on 16 vCPUs (Intel Xeon).", "ωB97M-V single points on 6 structures in the DFT code, with a search for lower electronic states (155 atoms): 28,129 s on 16 vCPUs (Intel Xeon).", "rev-vdW-DF2 single points on 4 structures in the DFT code, with a search for lower electronic states (155 atoms): 279 s on 16 vCPUs (AMD EPYC).", "optB88-vdW single points on 4 structures in the DFT code, with a search for lower electronic states (155 atoms): 896 s on 16 vCPUs (AMD EPYC).", "HSE06-D3(BJ) single points on 4 structures in the DFT code, with a search for lower electronic states (155 atoms): 2,925 s on 16 vCPUs (AMD EPYC).", "ωB97M-V single points on 4 structures in the DFT code, with a search for lower electronic states (155 atoms): 14,991 s on 16 vCPUs (Intel Xeon).", "rev-vdW-DF2 single points on 3 structures in the DFT code, with a search for lower electronic states (155 atoms): 703 s on 16 vCPUs (Intel Xeon).", "optB88-vdW single points on 3 structures in the DFT code, with a search for lower electronic states (155 atoms): 816 s on 16 vCPUs (Intel Xeon).", "HSE06-D3(BJ) single points on 3 structures in the DFT code, with a search for lower electronic states (155 atoms): 4,261 s on 16 vCPUs (Intel Xeon).", "ωB97M-V single points on 3 structures in the DFT code, with a search for lower electronic states (155 atoms): 10,244 s on 16 vCPUs (Intel Xeon).", "r²SCAN+rVV10 force constants by finite differences in the DFT code, 18 runs (29 to 155 atoms): 150 to 2,461 s each on 16 vCPUs (AMD EPYC, Intel Xeon).", "r²SCAN+rVV10 force constants by finite differences in the DFT code (5 atoms): 119 s on 8 vCPUs (Intel Xeon)."]}